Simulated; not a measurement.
{"series": "A free film of a compound in the phase polar orthorhombic (Pca2₁) with (010) faces, 6 layers of cations thick, in a 2×1 cell, at its crystal's own lattice, bare", "what_changes": "the compound", "about": "These values are gathered from the members' own records, and the series may have further members that aren't given here. A pair of members is compared in the methods that have both. The methods disagree on it if two put it in opposite orders, each by more than any stated margin, and it's otherwise too close to tell if one is within that margin. Signs are counted likewise. A percentage is null where the mean size is within the margin. Agreement between methods doesn't show that they're right.", "quantities": [{"quantity": "the mean surface energy of its two faces, in J/m²", "methods_and_checks": ["Single points, in VASP unless another code is named, on r²SCAN+rVV10 structures that the learned potential PET-MAD searched, at 0 K with static nuclei. One-shot HSE06 is HSE06's energy and levels on r²SCAN+rVV10's orbitals, without self-consistency. r²SCAN+rVV10's bare surface energies, as means over Wulff shapes, against 17 measured on oxides, nearly all by calorimetry on powders: 28% off on average (our mark is 25%), and 7 are too large in size; the changes between them are 79% off (mark 50%), and 37 of 49 go the right way. This missed our marks. The measurements disagree too: monoclinic ZrO2 has 3.45 J/m² by its heat of solution (Radha et al., 2009), and 1.93 by that of adsorbing water (Drazin and Castro, 2015). r²SCAN+rVV10's shifts of the outer atoms, against 18 from diffraction on TiO2, Al2O3, MgO and ZnO: 64% off on average (our mark is 40%), and 12 are too large in size; 16 of 18 have the right sign. This missed our marks. A search with twice the effort, from another seed, found a lower form, by over 0.02 J/m², in 0 of 40 bare films that keep their phase. The largest gain was 0.00 J/m², or 0% of their mean surface energy. The records give the forms so found, but a film with no such start may have missed as much."], "members": [{"member": "HfO2", "note": "A film that we count as having left this phase is 0.21 J/m² lower in r²SCAN+rVV10. Any faces with which it leaves its phase are passed over, so its faces needn't be those that it has at other thicknesses. It isn't the lowest form, as in the face's smallest cell a film that we count as having left this phase lies 0.30 J/m² lower in r²SCAN+rVV10.", "r²SCAN+rVV10": 2.186, "r²SCAN": 1.903, "PBEsol": 1.77, "LDA": 2.035, "one-shot HSE06": 1.716, "HSE06": 1.71}, {"member": "ZrO2", "note": "A film that we count as having left this phase is 0.20 J/m² lower in r²SCAN+rVV10. Any faces with which it leaves its phase are passed over, so its faces needn't be those that it has at other thicknesses. It isn't the lowest form, as in the face's smallest cell a film that we count as having left this phase lies 0.24 J/m² lower in r²SCAN+rVV10.", "r²SCAN+rVV10": 1.962, "r²SCAN": 1.702, "PBEsol": 1.577, "LDA": 1.843, "one-shot HSE06": 1.552, "HSE06": 1.55}, {"member": "Hf0.5Zr0.5O2", "note": "A film that we count as having left this phase is 0.18 J/m² lower in r²SCAN+rVV10. Any faces with which it leaves its phase are passed over, so its faces needn't be those that it has at other thicknesses. It isn't the lowest form, as in the face's smallest cell a film that we count as having left this phase lies 0.23 J/m² lower in r²SCAN+rVV10.", "r²SCAN+rVV10": 2.036, "r²SCAN": 1.765, "PBEsol": 1.64, "LDA": 1.907, "one-shot HSE06": 1.602, "HSE06": 1.598}], "agreement": {"margin": 0.02, "all methods": {"on_each_member's_sign": {"agree": 3, "disagree": 0}, "on_each_pair's_order": {"agree": 3, "disagree": 0}}, "r²SCAN against r²SCAN+rVV10": {"on_each_member's_sign": {"agree": 3, "disagree": 0}, "on_each_pair's_order": {"agree": 3, "disagree": 0}, "mean_difference": -0.271, "mean_absolute_difference_as_percent_of_the_mean_size": 13.2, "mean_absolute_difference_in_changes_between_members_as_percent_of_their_mean_size": 10.3}, "PBEsol against r²SCAN+rVV10": {"on_each_member's_sign": {"agree": 3, "disagree": 0}, "on_each_pair's_order": {"agree": 3, "disagree": 0}, "mean_difference": -0.399, "mean_absolute_difference_as_percent_of_the_mean_size": 19.4, "mean_absolute_difference_in_changes_between_members_as_percent_of_their_mean_size": 13.8}, "LDA against r²SCAN+rVV10": {"on_each_member's_sign": {"agree": 3, "disagree": 0}, "on_each_pair's_order": {"agree": 3, "disagree": 0}, "mean_difference": -0.133, "mean_absolute_difference_as_percent_of_the_mean_size": 6.5, "mean_absolute_difference_in_changes_between_members_as_percent_of_their_mean_size": 14.3}, "one-shot HSE06 against r²SCAN+rVV10": {"on_each_member's_sign": {"agree": 3, "disagree": 0}, "on_each_pair's_order": {"agree": 3, "disagree": 0}, "mean_difference": -0.438, "mean_absolute_difference_as_percent_of_the_mean_size": 21.2, "mean_absolute_difference_in_changes_between_members_as_percent_of_their_mean_size": 26.8}, "HSE06 against r²SCAN+rVV10": {"on_each_member's_sign": {"agree": 3, "disagree": 0}, "on_each_pair's_order": {"agree": 3, "disagree": 0}, "mean_difference": -0.442, "mean_absolute_difference_as_percent_of_the_mean_size": 21.4, "mean_absolute_difference_in_changes_between_members_as_percent_of_their_mean_size": 28.6}}}, {"quantity": "the film's energy over the compound's usual crystal, in meV per cation", "methods_and_checks": ["Single points, in VASP unless another code is named, on r²SCAN+rVV10 structures that the learned potential PET-MAD searched, at 0 K with static nuclei. One-shot HSE06 is HSE06's energy and levels on r²SCAN+rVV10's orbitals, without self-consistency. r²SCAN+rVV10's bare surface energies, as means over Wulff shapes, against 17 measured on oxides, nearly all by calorimetry on powders: 28% off on average (our mark is 25%), and 7 are too large in size; the changes between them are 79% off (mark 50%), and 37 of 49 go the right way. This missed our marks. The measurements disagree too: monoclinic ZrO2 has 3.45 J/m² by its heat of solution (Radha et al., 2009), and 1.93 by that of adsorbing water (Drazin and Castro, 2015). r²SCAN+rVV10's shifts of the outer atoms, against 18 from diffraction on TiO2, Al2O3, MgO and ZnO: 64% off on average (our mark is 40%), and 12 are too large in size; 16 of 18 have the right sign. This missed our marks. A search with twice the effort, from another seed, found a lower form, by over 0.02 J/m², in 0 of 40 bare films that keep their phase. The largest gain was 0.00 J/m², or 0% of their mean surface energy. The records give the forms so found, but a film with no such start may have missed as much."], "members": [{"member": "HfO2", "note": "A film that we count as having left this phase is 0.21 J/m² lower in r²SCAN+rVV10. Any faces with which it leaves its phase are passed over, so its faces needn't be those that it has at other thicknesses. It isn't the lowest form, as in the face's smallest cell a film that we count as having left this phase lies 0.30 J/m² lower in r²SCAN+rVV10.", "r²SCAN+rVV10": 643.4, "r²SCAN": 582.6, "PBEsol": 544.6, "LDA": 605.7, "one-shot HSE06": 541.7, "HSE06": 540.7}, {"member": "ZrO2", "note": "A film that we count as having left this phase is 0.20 J/m² lower in r²SCAN+rVV10. Any faces with which it leaves its phase are passed over, so its faces needn't be those that it has at other thicknesses. It isn't the lowest form, as in the face's smallest cell a film that we count as having left this phase lies 0.24 J/m² lower in r²SCAN+rVV10.", "r²SCAN+rVV10": 581.9, "r²SCAN": 524.7, "PBEsol": 492.0, "LDA": 554.1, "one-shot HSE06": 495.3, "HSE06": 495.0}, {"member": "Hf0.5Zr0.5O2", "note": "A film that we count as having left this phase is 0.18 J/m² lower in r²SCAN+rVV10. Any faces with which it leaves its phase are passed over, so its faces needn't be those that it has at other thicknesses. It isn't the lowest form, as in the face's smallest cell a film that we count as having left this phase lies 0.23 J/m² lower in r²SCAN+rVV10.", "r²SCAN+rVV10": 601.1, "r²SCAN": 542.3, "PBEsol": 508.4, "LDA": 570.2, "one-shot HSE06": 508.9, "HSE06": 508.1}], "agreement": {"margin": 3.0, "all methods": {"on_each_member's_sign": {"agree": 3, "disagree": 0}, "on_each_pair's_order": {"agree": 3, "disagree": 0}}, "r²SCAN against r²SCAN+rVV10": {"on_each_member's_sign": {"agree": 3, "disagree": 0}, "on_each_pair's_order": {"agree": 3, "disagree": 0}, "mean_difference": -58.9, "mean_absolute_difference_as_percent_of_the_mean_size": 9.7, "mean_absolute_difference_in_changes_between_members_as_percent_of_their_mean_size": 5.9}, "PBEsol against r²SCAN+rVV10": {"on_each_member's_sign": {"agree": 3, "disagree": 0}, "on_each_pair's_order": {"agree": 3, "disagree": 0}, "mean_difference": -93.8, "mean_absolute_difference_as_percent_of_the_mean_size": 15.4, "mean_absolute_difference_in_changes_between_members_as_percent_of_their_mean_size": 14.5}, "LDA against r²SCAN+rVV10": {"on_each_member's_sign": {"agree": 3, "disagree": 0}, "on_each_pair's_order": {"agree": 3, "disagree": 0}, "mean_difference": -32.1, "mean_absolute_difference_as_percent_of_the_mean_size": 5.3, "mean_absolute_difference_in_changes_between_members_as_percent_of_their_mean_size": 16.1}, "one-shot HSE06 against r²SCAN+rVV10": {"on_each_member's_sign": {"agree": 3, "disagree": 0}, "on_each_pair's_order": {"agree": 3, "disagree": 0}, "mean_difference": -93.5, "mean_absolute_difference_as_percent_of_the_mean_size": 15.4, "mean_absolute_difference_in_changes_between_members_as_percent_of_their_mean_size": 24.6}, "HSE06 against r²SCAN+rVV10": {"on_each_member's_sign": {"agree": 3, "disagree": 0}, "on_each_pair's_order": {"agree": 3, "disagree": 0}, "mean_difference": -94.2, "mean_absolute_difference_as_percent_of_the_mean_size": 15.5, "mean_absolute_difference_in_changes_between_members_as_percent_of_their_mean_size": 25.7}}}, {"quantity": "the film's gap, in eV", "methods_and_checks": ["Single points, in VASP unless another code is named, on r²SCAN+rVV10 structures that the learned potential PET-MAD searched, at 0 K with static nuclei. One-shot HSE06 is HSE06's energy and levels on r²SCAN+rVV10's orbitals, without self-consistency. The crystals' ionisation energies in HSE06, one-shot or self-consistent, against 9 from photoemission on oxides and GaN: 7% off on average (our mark is 10%), and 3 are too large in size; the changes between them are 71% off (mark 50%), and 24 of 27 go the right way. This missed our marks. A search with twice the effort, from another seed, found a lower form, by over 0.02 J/m², in 0 of 40 bare films that keep their phase. The largest gain was 0.00 J/m², or 0% of their mean surface energy. The records give the forms so found, but a film with no such start may have missed as much. One-shot gaps are wider than self-consistent ones by 10% in TiO2, 32% in CeO2, and within 5% of them in our other compounds that had both."], "members": [{"member": "HfO2", "note": "A film that we count as having left this phase is 0.21 J/m² lower in r²SCAN+rVV10. Any faces with which it leaves its phase are passed over, so its faces needn't be those that it has at other thicknesses. It isn't the lowest form, as in the face's smallest cell a film that we count as having left this phase lies 0.30 J/m² lower in r²SCAN+rVV10.", "r²SCAN+rVV10": 4.36, "one-shot HSE06": 5.56, "HSE06": 5.43}, {"member": "ZrO2", "note": "A film that we count as having left this phase is 0.20 J/m² lower in r²SCAN+rVV10. Any faces with which it leaves its phase are passed over, so its faces needn't be those that it has at other thicknesses. It isn't the lowest form, as in the face's smallest cell a film that we count as having left this phase lies 0.24 J/m² lower in r²SCAN+rVV10.", "r²SCAN+rVV10": 4.05, "one-shot HSE06": 5.26, "HSE06": 5.15}, {"member": "Hf0.5Zr0.5O2", "note": "A film that we count as having left this phase is 0.18 J/m² lower in r²SCAN+rVV10. Any faces with which it leaves its phase are passed over, so its faces needn't be those that it has at other thicknesses. It isn't the lowest form, as in the face's smallest cell a film that we count as having left this phase lies 0.23 J/m² lower in r²SCAN+rVV10.", "r²SCAN+rVV10": 4.18, "one-shot HSE06": 5.4, "HSE06": 5.28}], "agreement": {"margin": 0.05, "all methods": {"on_each_member's_sign": {"agree": 3, "disagree": 0}, "on_each_pair's_order": {"agree": 3, "disagree": 0}}, "one-shot HSE06 against r²SCAN+rVV10": {"on_each_member's_sign": {"agree": 3, "disagree": 0}, "on_each_pair's_order": {"agree": 3, "disagree": 0}, "mean_difference": 1.21, "mean_absolute_difference_as_percent_of_the_mean_size": 28.8, "mean_absolute_difference_in_changes_between_members_as_percent_of_their_mean_size": 6.5}, "HSE06 against r²SCAN+rVV10": {"on_each_member's_sign": {"agree": 3, "disagree": 0}, "on_each_pair's_order": {"agree": 3, "disagree": 0}, "mean_difference": 1.09, "mean_absolute_difference_as_percent_of_the_mean_size": 26.0, "mean_absolute_difference_in_changes_between_members_as_percent_of_their_mean_size": 9.7}}}, {"quantity": "the crystal's ionisation energy through the film's faces, as their mean, in eV", "methods_and_checks": ["Single points, in VASP unless another code is named, on r²SCAN+rVV10 structures that the learned potential PET-MAD searched, at 0 K with static nuclei. One-shot HSE06 is HSE06's energy and levels on r²SCAN+rVV10's orbitals, without self-consistency. The crystals' ionisation energies in HSE06, one-shot or self-consistent, against 9 from photoemission on oxides and GaN: 7% off on average (our mark is 10%), and 3 are too large in size; the changes between them are 71% off (mark 50%), and 24 of 27 go the right way. This missed our marks. A search with twice the effort, from another seed, found a lower form, by over 0.02 J/m², in 0 of 40 bare films that keep their phase. The largest gain was 0.00 J/m², or 0% of their mean surface energy. The records give the forms so found, but a film with no such start may have missed as much. One-shot gaps are wider than self-consistent ones by 10% in TiO2, 32% in CeO2, and within 5% of them in our other compounds that had both."], "members": [{"member": "HfO2", "note": "A film that we count as having left this phase is 0.21 J/m² lower in r²SCAN+rVV10. Any faces with which it leaves its phase are passed over, so its faces needn't be those that it has at other thicknesses. It isn't the lowest form, as in the face's smallest cell a film that we count as having left this phase lies 0.30 J/m² lower in r²SCAN+rVV10.", "r²SCAN+rVV10": 8.57, "one-shot HSE06": 9.33, "HSE06": 9.36}, {"member": "ZrO2", "note": "A film that we count as having left this phase is 0.20 J/m² lower in r²SCAN+rVV10. Any faces with which it leaves its phase are passed over, so its faces needn't be those that it has at other thicknesses. It isn't the lowest form, as in the face's smallest cell a film that we count as having left this phase lies 0.24 J/m² lower in r²SCAN+rVV10.", "r²SCAN+rVV10": 8.29, "one-shot HSE06": 9.03, "HSE06": 9.08}, {"member": "Hf0.5Zr0.5O2", "note": "A film that we count as having left this phase is 0.18 J/m² lower in r²SCAN+rVV10. Any faces with which it leaves its phase are passed over, so its faces needn't be those that it has at other thicknesses. It isn't the lowest form, as in the face's smallest cell a film that we count as having left this phase lies 0.23 J/m² lower in r²SCAN+rVV10.", "r²SCAN+rVV10": 8.39, "one-shot HSE06": 9.14, "HSE06": 9.18}], "agreement": {"margin": 0.05, "all methods": {"on_each_member's_sign": {"agree": 3, "disagree": 0}, "on_each_pair's_order": {"agree": 3, "disagree": 0}}, "one-shot HSE06 against r²SCAN+rVV10": {"on_each_member's_sign": {"agree": 3, "disagree": 0}, "on_each_pair's_order": {"agree": 3, "disagree": 0}, "mean_difference": 0.75, "mean_absolute_difference_as_percent_of_the_mean_size": 8.9, "mean_absolute_difference_in_changes_between_members_as_percent_of_their_mean_size": 7.1}, "HSE06 against r²SCAN+rVV10": {"on_each_member's_sign": {"agree": 3, "disagree": 0}, "on_each_pair's_order": {"agree": 3, "disagree": 0}, "mean_difference": 0.79, "mean_absolute_difference_as_percent_of_the_mean_size": 9.4, "mean_absolute_difference_in_changes_between_members_as_percent_of_their_mean_size": 0.0}}}, {"quantity": "the mean surface stress, in N/m", "methods_and_checks": ["Single points, in VASP unless another code is named, on r²SCAN+rVV10 structures that the learned potential PET-MAD searched, at 0 K with static nuclei. One-shot HSE06 is HSE06's energy and levels on r²SCAN+rVV10's orbitals, without self-consistency. It hasn't been checked against measurements. A search with twice the effort, from another seed, found a lower form, by over 0.02 J/m², in 0 of 40 bare films that keep their phase. The largest gain was 0.00 J/m², or 0% of their mean surface energy. The records give the forms so found, but a film with no such start may have missed as much."], "members": [{"member": "HfO2", "note": "A film that we count as having left this phase is 0.21 J/m² lower in r²SCAN+rVV10. Any faces with which it leaves its phase are passed over, so its faces needn't be those that it has at other thicknesses. It isn't the lowest form, as in the face's smallest cell a film that we count as having left this phase lies 0.30 J/m² lower in r²SCAN+rVV10.", "r²SCAN+rVV10": -0.68}, {"member": "ZrO2", "note": "A film that we count as having left this phase is 0.20 J/m² lower in r²SCAN+rVV10. Any faces with which it leaves its phase are passed over, so its faces needn't be those that it has at other thicknesses. It isn't the lowest form, as in the face's smallest cell a film that we count as having left this phase lies 0.24 J/m² lower in r²SCAN+rVV10.", "r²SCAN+rVV10": -0.44}, {"member": "Hf0.5Zr0.5O2", "note": "A film that we count as having left this phase is 0.18 J/m² lower in r²SCAN+rVV10. Any faces with which it leaves its phase are passed over, so its faces needn't be those that it has at other thicknesses. It isn't the lowest form, as in the face's smallest cell a film that we count as having left this phase lies 0.23 J/m² lower in r²SCAN+rVV10.", "r²SCAN+rVV10": -0.39}]}, {"quantity": "the polar shift in the film's middle, as a percentage of the crystal's", "methods_and_checks": ["Single points, in VASP unless another code is named, on r²SCAN+rVV10 structures that the learned potential PET-MAD searched, at 0 K with static nuclei. One-shot HSE06 is HSE06's energy and levels on r²SCAN+rVV10's orbitals, without self-consistency. It hasn't been checked against measurements. A search with twice the effort, from another seed, found a lower form, by over 0.02 J/m², in 0 of 40 bare films that keep their phase. The largest gain was 0.00 J/m², or 0% of their mean surface energy. The records give the forms so found, but a film with no such start may have missed as much."], "members": [{"member": "HfO2", "note": "A film that we count as having left this phase is 0.21 J/m² lower in r²SCAN+rVV10. Any faces with which it leaves its phase are passed over, so its faces needn't be those that it has at other thicknesses. It isn't the lowest form, as in the face's smallest cell a film that we count as having left this phase lies 0.30 J/m² lower in r²SCAN+rVV10.", "r²SCAN+rVV10": 96.0}, {"member": "ZrO2", "note": "A film that we count as having left this phase is 0.20 J/m² lower in r²SCAN+rVV10. Any faces with which it leaves its phase are passed over, so its faces needn't be those that it has at other thicknesses. It isn't the lowest form, as in the face's smallest cell a film that we count as having left this phase lies 0.24 J/m² lower in r²SCAN+rVV10.", "r²SCAN+rVV10": 92.0}, {"member": "Hf0.5Zr0.5O2", "note": "A film that we count as having left this phase is 0.18 J/m² lower in r²SCAN+rVV10. Any faces with which it leaves its phase are passed over, so its faces needn't be those that it has at other thicknesses. It isn't the lowest form, as in the face's smallest cell a film that we count as having left this phase lies 0.23 J/m² lower in r²SCAN+rVV10.", "r²SCAN+rVV10": 94.0}]}]}